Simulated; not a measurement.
{"formula": "Y2Ru5Zn5", "space_group": "Pmmm", "property": "magnetic ground state among collinear orders", "method": {"name": "r²SCAN", "program": "dft", "known_error": "On metals with no moment on V to Ni or in an f shell in our tests, it told rightly whether a magnet has a net moment or is an antiferromagnet in 4 of 7, gave moments to 7 of 18 that have no magnetic order, and made weak magnets' moments several times too large. Its competing phases and elements may have used any of our builds. Put on one zero, their energies agreed within 0.13 meV per atom in nine of ten, but about one magnetic run in fifty ended in another state."}, "notes": ["The moments are spins alone, and a site's is that within a sphere whose radius is about 0.4 of its atom's shortest bond.", "A label such as Y1 counts that element's sites, in the structure's order.", "The polarisation is averaged over about 0.1 eV.", "r²SCAN can give a metal moments that are too large, or that the real one lacks, and can choose the wrong order."], "caution": "Some of these results are doubtful; see the notes after them.", "structure": {"cell": {"a": 4.164, "b": 5.158, "c": 9.208}, "sites": [["Y", "1a", 0, 0, 0], ["Y", "1g", 0, 0.5, 0.5], ["Ru", "1d", 0.5, 0, 0.5], ["Ru", "4v", 0.5, 0.2563, 0.2511], ["Zn", "1f", 0.5, 0.5, 0], ["Zn", "2q", 0, 0, 0.3318], ["Zn", "2r", 0, 0.5, 0.1687]], "relaxed_in": "r²SCAN", "starting_structure": "a calculated one from the Alexandria database"}, "values": {"magnetic_order": "ferromagnetic", "kind_of_order_is_decided_in_this_method": false, "net_moment_μB_per_formula_unit": 1.34, "magnetisation_T": 0.079, "site_moments_μB": {"Y1": -0.04, "Y2": -0.03, "Ru1": 0.69, "Ru2": 0.2}, "spin_polarisation_at_fermi_level_percent": 6, "list_of_orders": [{"order": "parallel spins", "energy_meV_per_magnetic_atom": 0}, {"order": "spins opposed in all of the Ru1–Ru1 pairs at 4.16 Å (0.6 μB on only 1/5 of the Ru)", "energy_meV_per_magnetic_atom": 4.7}, {"order": "spins opposed in none of the Ru2–Ru2 pairs at 2.51 Å, none of the Ru1–Ru1 pairs at 4.16 Å, none of the Ru2–Ru2 pairs at 4.16 Å and all at 4.62 Å", "energy_meV_per_magnetic_atom": 5.9}, {"order": "spins opposed in all of the Ru2–Ru2 pairs at 2.51 Å, all of the Ru1–Ru1 pairs at 4.16 Å, all of the Ru2–Ru2 pairs at 4.16 Å and none at 4.62 Å", "energy_meV_per_magnetic_atom": 7.4}]}, "ground_state": {"method": "r²SCAN", "program": "dft", "energy_above_hull_meV_per_atom": 73}, "notes_on_the_results": {"notes": ["By their coarse meshes of k-points, the list's energies can be several meV off.", "The magnetic order is undecided, since the lowest states are too close to rank with confidence. One of them has opposed spins and no net moment, and the values are for another.", "This is the lowest state found from ten collinear starts. The list's distances and energies, per magnetic atom, are from rougher runs with fewer k-points, on the structure relaxed from parallel spins. With the two compared states relaxed and with the full k-points, the best other state (spins opposed in none of the Ru2–Ru2 pairs at 2.51 Å, none of Ru1–Ru1 at 4.16 Å, none of Ru2–Ru2 at 4.16 Å and all at 4.62 Å) lies 2.3 meV per magnetic atom higher. The list leaves out further states, from +8.6 up. The atoms that count as magnetic here are 1/5 of the Ru.", "The ground state leaves out spin–orbit coupling, which is strong on Ru, and can change or remove the moments, and with them the order and any gap."]}}